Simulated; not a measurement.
{"material": "amorphous Si₅₀Al₃₂Hf₁₈ oxynitride with 50% N", "nominal_atomic_percent": {"Al": 12.94, "Hf": 7.28, "N": 29.77, "O": 29.77, "Si": 20.23}, "how_its_cells_were_made": "The learned potential PET-MAD-S 1.6 cooled 6 melts of about 99 atoms (starting temperature 3800 to 4200 K) at 83 to 92 K/ps, with its pressure corrected to DFT's, to 45% of their starting temperature, and then to 300 K in a few ps. VASP, in r²SCAN+rVV10 without spin, then relaxed each glass's atoms and volume at 0 K. Springs kept the hot anions from pairing. So fast a quench leaves more disorder than a real glass has, and the composition may really crystallise or unmix.", "cell": "Number 4 of 6. One cell's values scatter about the glass's.", "atoms_in_the_cell": {"Al": 13, "Hf": 7, "N": 29, "O": 30, "Si": 20}, "structure": {"method": "A learned potential's quench, last relaxed in r²SCAN+rVV10 by our DFT code.", "cubic_cell_side_angstrom": 10.484, "positions_angstrom": {"Al": [[0.43, 5.17, 7.02], [2.91, 4.57, 8.55], [2.41, 0.12, 7.11], [8.88, 6.43, 0.49], [10.3, 2.35, 1.95], [9.62, 9.36, 1.93], [1.52, 3.08, 4.21], [8.0, 1.53, 8.67], [9.56, 7.46, 3.6], [7.96, 6.97, 6.18], [5.06, 2.64, 3.7], [3.14, 7.16, 7.1], [3.53, 5.3, 5.19]], "Hf": [[2.39, 0.32, 3.35], [9.97, 10.39, 4.71], [9.28, 4.22, 4.61], [1.26, 5.47, 2.38], [5.73, 10.08, 7.21], [7.78, 4.49, 7.65], [6.9, 9.18, 4.06]], "N": [[2.11, 0.59, 9.24], [4.27, 1.91, 0.23], [7.18, 2.63, 9.99], [8.52, 10.35, 3.04], [8.89, 5.05, 9.39], [7.48, 3.49, 5.7], [9.16, 5.52, 6.44], [6.51, 1.5, 4.17], [1.08, 4.57, 8.63], [2.67, 10.11, 5.22], [10.16, 9.03, 6.35], [5.18, 6.0, 1.7], [7.89, 10.38, 5.79], [9.89, 3.13, 0.3], [2.73, 4.24, 1.32], [7.68, 8.19, 7.55], [4.85, 4.14, 4.73], [8.16, 7.8, 4.62], [5.31, 9.15, 5.38], [3.83, 5.72, 9.71], [9.0, 0.0, 8.47], [0.69, 1.3, 3.66], [7.81, 5.04, 1.19], [4.13, 0.59, 7.69], [3.42, 2.11, 3.06], [2.56, 6.87, 1.65], [0.53, 3.65, 5.81], [6.35, 7.22, 10.02], [10.38, 10.22, 0.49]], "O": [[7.12, 5.04, 3.65], [0.2, 8.92, 3.39], [6.53, 8.34, 2.24], [8.61, 2.51, 2.66], [6.81, 1.54, 7.27], [3.26, 5.35, 6.95], [6.39, 9.86, 9.14], [6.11, 5.12, 8.45], [2.27, 4.75, 4.13], [8.56, 8.41, 10.14], [6.55, 5.89, 6.1], [6.58, 1.0, 1.53], [9.26, 7.6, 1.84], [3.44, 2.97, 8.44], [5.78, 3.37, 1.96], [2.3, 8.79, 7.45], [3.4, 7.23, 5.27], [1.21, 6.77, 6.94], [9.19, 2.7, 7.81], [2.29, 9.8, 1.38], [0.33, 3.68, 2.99], [0.86, 1.08, 6.73], [0.24, 8.38, 8.92], [3.6, 8.88, 3.19], [10.24, 5.9, 3.79], [9.22, 1.9, 5.39], [4.43, 8.5, 0.72], [1.64, 1.74, 1.16], [4.7, 7.5, 7.89], [0.13, 5.7, 0.62]], "Si": [[5.93, 2.19, 0.63], [7.18, 8.44, 9.18], [5.23, 6.37, 8.98], [3.12, 2.6, 1.4], [7.58, 1.26, 2.82], [3.63, 5.65, 0.9], [9.74, 9.49, 9.59], [0.02, 4.5, 9.88], [6.37, 4.65, 5.1], [8.68, 9.53, 7.05], [3.16, 8.41, 1.68], [0.75, 8.27, 7.37], [7.47, 1.69, 5.68], [10.33, 2.31, 6.65], [3.76, 8.82, 4.86], [5.72, 7.57, 1.11], [1.48, 0.32, 0.23], [3.56, 1.5, 9.05], [8.32, 3.83, 0.1], [6.45, 4.94, 2.12]]}}, "density": {"method": "The volume that VASP's r²SCAN+rVV10 gave after the learned potential's quench.", "known_error": "It was 4% from the measured density (root mean square) in 45 oxide glasses and dense films.", "g_per_cm3": 4.39}, "thermal_conductivity": {"method": "Calculated by the harmonic theory of Allen and Feldman, in r²SCAN+rVV10 without spin, by our plane-wave PAW DFT code. That relaxed the cell's atoms again at its volume, to 0.003 eV/Å, and found its force constants by perturbation theory, at 500 eV and Γ. They were interpolated to 4×4×4 wavevectors, with the long-ranged forces of the Born charges. A mode's diffusivity sums its couplings to the others by the heat flux, and we gave that sum's delta function a Gaussian's standard deviation of 1.6 meV, which is four spacings of the lower half of the modes. The modes have Bose–Einstein statistics, and the structure is frozen at every temperature. Anharmonicity, the long free paths of sound waves, any electrons' heat and a film's interfaces are left out.", "known_error": "It usually reads low, and it failed its check on films. For about 55 bulk oxide glasses at room temperature, it gave a median 0.8 of the measured value, and 0.65 to 1.1 for eight in ten. About a quarter of those were measured as diffusivities, which we multiplied by our own heat capacities. For 19 oxide and nitride films the median was 0.8 too, but that range was 0.5 to 1.6, and it predicted the changes between one laboratory's films no better than assuming none. In–Zn and In–Ga–Zn oxides read 0.45 to 0.75, and no oxide of Hf or Zr could be checked. Other temperatures are nearly unchecked, and the cold values can be much lower still, as Si₃N₄'s was at 100 K.", "at_300_k_w_per_m_k": 0.969, "along_x_y_and_z_at_300_k_w_per_m_k": [0.961, 0.946, 0.999], "by_temperature_w_per_m_k": {"100 K": 0.378, "150 K": 0.59, "200 K": 0.754, "250 K": 0.877, "300 K": 0.969, "400 K": 1.09, "500 K": 1.17, "600 K": 1.21}}, "dielectric_response": {"method": "Perturbation theory in r²SCAN+rVV10 by our DFT code, on a shifted 2×2×2 mesh, with the ions' part from the harmonic modes at Γ. One soft mode can dominate that part in a cell.", "known_error": "These weren't themselves checked against measurements. In 356 oxide cells both constants were a median 2% above those of a method in VASP, whose static constant erred by about 25% against measured oxides. That one was 1.6 to 1.8 times too high for five of nine films with much La or Zr, and only 0.4 to 0.6 of the four highest measured constants, those of Nb₂O₅, SrTa₂O₆, LaLuO₃ and a bismuth borate.", "electronic_dielectric_constant": 3.77, "static_dielectric_constant": 11.1, "mean_born_charges_e": {"Al": 2.9, "Hf": 4.39, "N": -2.43, "O": -2.08, "Si": 3.22}}, "run_times": ["r²SCAN+rVV10 relaxation, perturbation theory with a field and Allen–Feldman sums in our DFT code (99 atoms): 397 s on 16 vCPUs (AMD EPYC)."]}